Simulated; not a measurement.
{"formula": "Cu3Ga2(SeO3)6", "space_group": "P2_1/c", "property": "electronic permittivity and Born charges", "method": {"name": "HSE06 perturbation theory, with the ions held, on the structure from r²SCAN, in its magnetic order", "program": "dft", "known_error": "In our tests of HSE06 on 15 magnetic insulators, beside four in which it gave no value or didn't finish, the electronic permittivity was typically 6% from the measured one, and no crystal's mean error was much over 10%, except in two compounds of Eu, whose values were 20 and 51% too high."}, "notes": ["The indices and the reflectance, at normal incidence, hold well below the gap and above the vibrations, and the polarisability is by Clausius and Mossotti's relation. A single permittivity is a mean over directions, and the single index and the reflectance follow from the mean electronic permittivity. The principal indices are listed lowest first, and the birefringence is their spread.", "Tensors have x along a and y in the plane of a and b, and a Born tensor is that of the atom at its site's listed position, with a row for each direction of the field. An element's sites are numbered in the structure's order.", "The structure's stability wasn't tested in HSE06.", "The remaining notes are on the crystal's structure and ground state.", "r²SCAN can choose the wrong magnetic order, or give one to a crystal that really has none."], "caution": "Some of these results are doubtful; see the notes after them.", "values": {"electronic_permittivity": 3.55, "refractive_index": 1.89, "principal_refractive_indices": [1.847, 1.872, 1.935], "birefringence": 0.088, "reflectance_below_the_gap": 0.094, "electronic_polarisability_Å3_per_formula_unit": 41.8, "electronic_permittivity_tensor": [[3.65, 0, -0.15], [0, 3.51, 0], [-0.15, 0, 3.51]], "born_charges_e": [{"site": "Cu1", "mean": 2.18, "tensor": [[1.54, -0.14, -0.03], [0.09, 2.59, 0.42], [-0.21, -0.31, 2.42]]}, {"site": "Cu2", "mean": 2.11, "tensor": [[2.4, -0.12, -0.05], [0.01, 1.59, 0.12], [0.1, 0, 2.35]]}, {"site": "Ga", "mean": 3.8, "tensor": [[4.28, 0.2, 0.03], [0.37, 3.76, -0.32], [-0.63, 0.59, 3.36]]}, {"site": "Se1", "mean": 2.95, "tensor": [[3.45, -0.2, -0.34], [-0.83, 2.82, -0.36], [-0.14, -0.66, 2.59]]}, {"site": "Se2", "mean": 2.9, "tensor": [[2.34, 0.04, -0.64], [0.11, 3.18, 0.02], [-0.67, -0.26, 3.18]]}, {"site": "Se3", "mean": 2.82, "tensor": [[3.15, -0.16, -0.24], [-0.56, 2.61, -0.62], [-0.12, -0.82, 2.71]]}, {"site": "O1", "mean": -1.56, "tensor": [[-1.65, 0.07, -0.32], [-0.51, -1.71, -0.76], [-0.31, -0.42, -1.33]]}, {"site": "O2", "mean": -1.52, "tensor": [[-1.81, -0.58, 0.07], [-0.28, -1.28, 0.39], [0.5, 0.68, -1.47]]}, {"site": "O3", "mean": -1.74, "tensor": [[-2.16, -0.23, 0.58], [-0.52, -1.22, 0.12], [1.32, 0.22, -1.83]]}, {"site": "O4", "mean": -1.83, "tensor": [[-2.12, 0.83, 0.62], [0.49, -1.64, -0.48], [0.14, -0.6, -1.73]]}, {"site": "O5", "mean": -1.85, "tensor": [[-1.38, -0.03, 0.52], [-0.28, -1.41, -1.07], [-0.1, -0.72, -2.76]]}, {"site": "O6", "mean": -1.84, "tensor": [[-1.43, 0.08, -0.42], [-0.47, -2.84, -0.29], [-0.4, 0, -1.26]]}, {"site": "O7", "mean": -1.8, "tensor": [[-1.58, -0.43, -0.65], [-0.74, -1.87, -0.98], [-0.47, -0.52, -1.97]]}, {"site": "O8", "mean": -1.73, "tensor": [[-1.65, -0.75, 0.3], [-0.53, -1.82, 0.29], [0.64, 0.71, -1.74]]}, {"site": "O9", "mean": -1.79, "tensor": [[-2.61, -0.94, 0.56], [-0.54, -1.47, 0.06], [0.23, 0.2, -1.31]]}]}, "structure": {"cell": {"a": 12.279, "b": 8.19, "c": 7.605, "beta": 95.84}, "sites": [["Cu", "2a", 0, 0, 0], ["Cu", "4e", 0.1206, 0.1243, 0.3681], ["Ga", "4e", 0.3254, 0.5064, 0.1342], ["Se", "4e", 0.1069, 0.6885, 0.1877], ["Se", "4e", 0.2866, 0.0972, 0.0517], ["Se", "4e", 0.4561, 0.698, 0.862], ["O", "4e", -0.0009, 0.7335, 0.5427], ["O", "4e", 0.017, 0.5362, 0.2451], ["O", "4e", 0.1781, 0.0323, 0.154], ["O", "4e", 0.177, 0.594, 0.0364], ["O", "4e", 0.2465, 0.0171, 0.8496], ["O", "4e", 0.2498, 0.1985, 0.5126], ["O", "4e", 0.3673, 0.7331, 0.1913], ["O", "4e", 0.3869, 0.526, 0.9116], ["O", "4e", 0.4463, 0.1107, 0.756]], "relaxed_in": "r²SCAN", "starting_structure": "a measured one from the Crystallography Open Database"}, "ground_state": {"method": "r²SCAN", "program": "dft", "energy_above_hull_meV_per_atom": 0, "magnetic_order": "antiferromagnetic"}, "notes_on_the_results": {"notes": ["Where the gap without exact exchange is narrow or closed, as it is here, HSE06's electronic permittivity can be far off.", "The remaining notes are on the crystal's structure and ground state.", "Without a U, the gap in r²SCAN of a compound with moments on an open d shell can be several times too narrow."]}, "run_times": {"this_property": ["HSE06 single point (58 atoms, 12 k-points, spin-polarised): 3.8 min on 16 vCPUs (Intel Xeon).", "HSE06 DFPT permittivity and Born charges with their ground state (58 atoms, 12 k-points, further k-points of its own for the field's response, spin-polarised): 40 min on 32 vCPUs (Intel Xeon).", "Together these used 22 vCPU-hours."]}}